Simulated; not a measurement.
{"formula": "BaSi", "space_group": "Cmcm", "property": "Bader charges", "method": {"name": "r²SCAN, with Bader's analysis of the density", "program": "our DFT code", "known_error": "In our tests on over 100 crystals, our DFT code's and VASP's mean charges of an element differed by 0.01 e in the median, and by about 0.3 e at most, in perchlorates, where our DFT code's match a calculation with all the electrons."}, "notes": ["A Bader charge is not an oxidation state: in a salt it's usually smaller, and in an alloy it also counts how the atoms share the space.", "Our own script averages the atoms' charges, and gives any maximum of the density on a bond between two like atoms of a non-metal or metalloid to those atoms.", "Electrons between the atoms, as in an electride, count as an atom's unless the density has a maximum there."], "caution": "The crystal's structure or ground state is in some doubt; see the notes after the results.", "structure": {"cell": {"a": 5.063, "b": 12.053, "c": 4.146}, "sites": [["Ba", "4c", 0, 0.1392, 0.25], ["Si", "4c", 0, 0.4425, 0.25]], "relaxed_in": "r²SCAN", "starting_structure": "a measured one from the Crystallography Open Database"}, "values": {"mean_charges_e": {"Ba": 1.11, "Si": -1.11}, "mean_basin_volumes_Å3": {"Ba": 30.9, "Si": 32.4}}, "ground_state": {"method": "r²SCAN", "program": "our DFT code", "energy_above_hull_meV_per_atom": 0, "magnetic_order": "none"}, "notes_on_the_results": {"notes": ["The remaining notes are on the crystal's structure and ground state.", "Learned potentials relaxed some other structures of this formula and put them higher, and DFT didn't calculate them, so one may still be lower."]}, "run_times": {"this_property": ["Our DFT code, r²SCAN single point with Bader charges (4 atoms, 1,760 k-points): 24 s on 4 vCPUs (Intel Xeon)."]}}